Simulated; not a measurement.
{"formula": "Mg6InSn5", "space_group": "Immm", "property": "Bader charges", "method": {"name": "r²SCAN, with Bader's analysis of the density", "program": "our DFT code", "known_error": "In our tests on over 100 crystals, our DFT code's and VASP's mean charges of an element differed by 0.01 e in the median, and by about 0.3 e at most, in perchlorates, where our DFT code's match a calculation with all the electrons."}, "notes": ["A Bader charge is not an oxidation state: in a salt it's usually smaller, and in an alloy it also counts how the atoms share the space.", "Our own script averages the atoms' charges, and gives any maximum of the density on a bond between two like atoms of a non-metal or metalloid to those atoms.", "Electrons between the atoms, as in an electride, count as an atom's unless the density has a maximum there.", "The values leave out spin–orbit coupling.", "The remaining notes are on the crystal's structure and ground state.", "r²SCAN puts grey tin, the reference for Sn, about 0.1 eV per atom too far below white tin, the metal (against the real difference in Mehl et al., arXiv:2010.07168). So a metal's formation energy can be about 0.1 eV too high for each Sn atom, as our fit to measured intermetallics also finds, with a wide scatter. That changes its energy above the hull only where elemental Sn is a competing phase."], "structure": {"cell": {"a": 4.655, "b": 8.545, "c": 14.088}, "sites": [["Mg", "4g", 0, 0.2532, 0], ["Mg", "8l", 0, 0.2483, 0.3329], ["In", "2b", 0, 0.5, 0.5], ["Sn", "2c", 0.5, 0.5, 0], ["Sn", "4i", 0, 0, 0.162], ["Sn", "4j", 0.5, 0, 0.331]], "relaxed_in": "r²SCAN", "starting_structure": "a calculated one from the Alexandria database"}, "values": {"mean_charges_e": {"Mg": 1.46, "In": -1.16, "Sn": -1.52}, "mean_basin_volumes_Å3": {"Mg": 8.0, "In": 35.4, "Sn": 39.4}}, "ground_state": {"method": "r²SCAN", "program": "our DFT code", "energy_above_hull_meV_per_atom": 104, "magnetic_order": "none"}, "notes_on_the_results": {"notes": ["The remaining notes are on the crystal's structure and ground state.", "The crystal's relaxation began in space group C2/m with 12 atoms in the primitive cell, and ended within 0.03 Å of the higher symmetry of space group Immm."]}, "run_times": {"this_property": ["Our DFT code, r²SCAN single point with Bader charges (12 atoms, 324 k-points): 20 s on 16 vCPUs (AMD EPYC)."]}}